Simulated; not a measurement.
{"title": "H₂O breaking the last Si–C back bond of (*CH₂)SiF₂(CH₃), on α-cristobalite SiO₂(101) with 4.9 single silanols per nm²", "sort": "cleavage of the last back bond", "process": "chemical etching, by neutral molecules or atoms in a vacuum, with no ions, light or solvent", "equation": "(*CH₂)SiF₂(CH₃) + H₂O(g) → *CH₃ + SiF₂(CH₃)(OH)(g)", "notation": "A star marks an atom that is bound to the rest of the solid, a dot a dangling bond, and (g) one molecule or atom in the gas.", "surface": "α-cristobalite SiO₂(101) with 4.9 single silanols per nm². In place of one OH, a further Si atom with CH₃, F and F was bound to the surface through CH₂.", "molecules": ["H₂O, water"], "series": [{"series": "A molecule breaks one of a surface atom's bonds (the proton's relay: none; the surface: α-cristobalite SiO₂(101) with 4.9 single silanols per nm²; the site: 1; the bond: to *CH₂ (a back bond); the atom's end groups: F₂(CH₃); the atom's bonds to the solid: 1; the added atom: Si through CH₂)", "what_changes": "the etchant", "here": "H₂O"}, {"series": "A molecule breaks one of a surface atom's bonds (the etchant: H₂O; the proton's relay: none; the surface: α-cristobalite SiO₂(101) with 4.9 single silanols per nm²; the site: 1; the bond: to *CH₂ (a back bond); the atom's bonds to the solid: 1; the added atom: Si through CH₂)", "what_changes": "the atom's end groups", "here": "F₂(CH₃)"}], "method": {"slab": "The slab was cut from the bulk crystal, with two sheets of tetrahedra. Its lowest layers are held at the bulk's places, and their cut bonds are capped with H. Its top was annealed with the learned potential PET-MAD-S 1.6, and r²SCAN+rVV10 then chose among several forms. For this record DFT relaxed all but the 40 held atoms of the slab's 120 (Si₃₃C₂H₂₀O₆₃F₂), in a periodic cell of 12.86 by 12.86 Å at 99° (1.63 nm²) that is 25 Å high. The cell's sides and the held atoms' places were set beforehand, with our DFT code, another plane-wave PAW code.", "dft": "Plane-wave PAW DFT in VASP 6.6.1, with a cutoff of 500 eV, the Γ point alone, Gaussian smearing of 0.01 eV and a dipole correction. Each gas is one molecule in a box, at the same cutoff. The PAW datasets are VASP's C_GW_new, F_GW_new, H_GW, O_GW_new and Si, whose projectors are applied in real space on slabs. Structures were converged on r²SCAN+rVV10's own forces, to 0.03 eV/Å unless a doubt says otherwise, by our optimiser, in which a learned potential only chooses the next point. Each energy is then a single point from a fresh start, with its total moment held at a whole number. Where a closed shell on a slab had orbitals that polarise easily, or a narrow gap, a start with opposed moments was tried too, and a triplet if that won, if the gap was narrow or, in r²SCAN+rVV10, if one atom had filled and empty levels close together. A molecule with a small gap was tried at other total moments. Other methods began from r²SCAN+rVV10's moments, and on a slab kept an open shell's total. The lowest state is given, and that search can miss a lower one. The values in HSE06-D3(BJ), rev-vdW-DF2 and RPBE are such single points on r²SCAN+rVV10's structures, and not those methods' own minima or saddles. RPBE has no dispersion term, so can put a state that dispersion binds, as it does a large adsorbed molecule, far too high. Short launches in RPBE start each run, seed its spins, and print the charges of r²SCAN+rVV10's orbitals, which they then hold still. Their energies and forces, of which VASP can warn, aren't used. HSE06's exact exchange is on VASP's coarser grid (PRECFOCK = Fast), which by an estimate puts about 1% of such cases off by 0.02 to 0.05 eV, or over 10% of a small value.", "search": "Paths were searched with the potential PET-MAD (PET-MAD-S 1.6, learned from r²SCAN without spin), with D3(BJ) added. From 1 choice of reacting atoms it relaxed 179 poses with the bonds half made, tried to climb from 26 of them to saddles, and drove the bonds from 16 other starts, and found 42 paths, repeats included. 6 of the lowest paths were then tried in DFT. The record gives one that runs downhill from the gas if there is one, and otherwise the lowest, preferring those without side reactions. Each saddle has a negative curvature in DFT, and was followed down on both sides. A lower path, or another reaction altogether, may exist. Any barrier between the gas and the path's start wasn't searched for in DFT. Beside those counts, a second search from 40 new starts, with another learned potential, offered DFT two further paths. The lowest product was also sought by a second search, from new starts.", "clusters": "A value “on a cluster” is the slab's in HSE06-D3(BJ), plus the named method's less HSE06-D3(BJ)'s on C2H10F2OSi2, which is cut from each structure around the reacting atoms, with H on its 3 cut bonds. A gas is its own cluster. Those runs are PySCF's, all-electron and scalar-relativistic (X2C), with density fitting and no counterpoise correction. The functionals are in x2c-TZVPPall with added diffuse functions, and the VV10 and rVV10 terms are evaluated on densities that were converged without them. CCSD(T) is on restricted Hartree–Fock orbitals in x2c-TZVPPall, with a frozen core, and without the empty natural orbitals that MP2 and HSE06 hardly fill. MP2 adds those orbitals and the step to x2c-QZVPPall with diffuse functions, without extrapolating. Whatever the cluster leaves out, such as most of a molecule's binding by dispersion, stays the hybrid's. As a test of the cut, the change from r²SCAN+rVV10 to HSE06-D3(BJ) in the barrier differs by 0.03 eV between cluster and slab, or 1% of that value. In six steps of deposition, ωB97M-V's values on a cluster lay a mean 0.07 eV (6%) from its values on the whole slab in our DFT code, mostly binding more, and 0.19 eV (25%) for one adsorption.", "zero_point_terms": "They are harmonic, from the vibrations of 14 atoms at and around the reacting bonds, with all the others held. DFT's are from central differences of 0.03 Å, which soften the turning of an X–H, so that a free H₂'s or HF's reads up to about 200i cm⁻¹. "}, "known_errors": ["Where 17 saddles from the same search were set against experiments, mostly for small molecules on silicon and metals, r²SCAN+rVV10's energy from the gas was off by 0.38 eV on average (70% of their mean size), and too low in 16. Against seven measured activation energies of eliminations from silanes, halodisilanes and germanes in the gas, r²SCAN+rVV10 with zero-point terms was off by 0.18 eV on average (8%), and missed our mark on the changes between like reactions (0.28 eV off, or about 100% of their mean size). On those molecules ωB97M-V (7%) and CCSD(T) (5%) met our marks. The highest step of one atom's removal didn't predict the measured activation energies of eight whole etches of Si and SiO₂, and missed our mark. Three of those, all by halogens or their atoms, had a stage for which no path to a stable product was found, and the other five were off by 0.8 eV on average (about 80%). These checks, and any counts of repeated searches, are from calculations in our DFT code, another code. The quickest 26 of 28 steps that were searched afresh in both codes had the same sort of outcome, though in one a search found only a part of the path. Their r²SCAN+rVV10 barriers and other energies differed by a mean 0.018 eV (under 2%), and by at most 0.05 eV but for two reaction energies (0.13 and 0.28 eV), whose searches probably found different products. The other 2 weren't compared.", "In a random 44 steps with a whole barrier, a harder search from another seed moved that by a mean 0.04 eV (3%), and lowered no highest saddle by over 0.05 eV, but in two it found only a barrier 0.3 or 0.5 eV (5 or 48%) higher. Of eight with a partial or stray path, it lowered one by 1.05 eV (75% of those barriers' mean). Of 11 with no barrier, it gave a saddle in one. ", "Energies are electronic ones, extrapolated to no smearing, with no zero-point, thermal or entropy terms and no spin–orbit coupling. They hold for this slab and coverage, and the slab's size wasn't varied for this case."], "reacting_bonds": {"mechanism_searched": "The reacting Si atom gains OH, and the C atom from which it parts gains H.", "site_and_mechanism": "directly", "bonds_to_form": ["Si112–O121", "C111–H122"], "bonds_to_break": ["O121–H122", "Si112–C111"]}, "outcome": "One saddle was found on the path.", "values": [{"quantity": "barrier", "definition": "The energy of the saddle less that of the adsorbed complex. The path itself starts 0.09 eV above the latter, and no barrier between those two was calculated.", "eV": {"r²SCAN+rVV10": 2.21, "CCSD(T) on a cluster": 2.53, "HSE06-D3(BJ)": 2.37, "rev-vdW-DF2": 2.16, "RPBE": 2.4, "ωB97M-V on a cluster": 2.43}, "agreement": "The slab's 3 methods with dispersion span 0.21 eV, or 10% of r²SCAN+rVV10's value.", "zero_point_term_to_add_eV": {"r²SCAN+rVV10": -0.11}}, {"quantity": "saddle's energy from the gas", "definition": "The energy of the saddle less that of the reactants apart. It's negative where the saddle lies below the gas's level.", "eV": {"r²SCAN+rVV10": 1.51, "CCSD(T) on a cluster": 1.83, "HSE06-D3(BJ)": 1.67, "rev-vdW-DF2": 1.53, "RPBE": 2.08, "ωB97M-V on a cluster": 1.73}, "agreement": "The slab's 3 methods with dispersion agree on the sign, and span 0.16 eV, or 11% of r²SCAN+rVV10's value. RPBE, without dispersion, has the same sign as r²SCAN+rVV10.", "zero_point_term_to_add_eV": {"r²SCAN+rVV10": 0.0}}, {"quantity": "reverse barrier", "definition": "The energy of the saddle less that of the path's end.", "eV": {"r²SCAN+rVV10": 2.68, "CCSD(T) on a cluster": 2.93, "HSE06-D3(BJ)": 2.7, "rev-vdW-DF2": 2.57, "RPBE": 2.89, "ωB97M-V on a cluster": 2.81}, "agreement": "The slab's 3 methods with dispersion span 0.13 eV, or 5% of r²SCAN+rVV10's value.", "zero_point_term_to_add_eV": {"r²SCAN+rVV10": -0.09}}, {"quantity": "adsorption energy", "definition": "The energy of the adsorbed complex less that of the reactants apart. It's negative where the gas binds, before it reacts. Only places near the reacting sites were searched.", "eV": {"r²SCAN+rVV10": -0.7, "CCSD(T) on a cluster": -0.7, "HSE06-D3(BJ)": -0.71, "rev-vdW-DF2": -0.63, "RPBE": -0.32, "ωB97M-V on a cluster": -0.7}, "agreement": "The slab's 3 methods with dispersion agree on the sign, and span 0.08 eV, or 11% of r²SCAN+rVV10's value. RPBE, without dispersion, has the same sign as r²SCAN+rVV10.", "zero_point_term_to_add_eV": {"r²SCAN+rVV10": 0.11}}, {"quantity": "reaction energy", "definition": "The energy of the products apart less that of the reactants apart. It's negative where the step releases energy. The surface after was relaxed from this path's end, and may not be in its lowest form.", "eV": {"r²SCAN+rVV10": -0.7, "CCSD(T) on a cluster": -0.66, "HSE06-D3(BJ)": -0.57, "rev-vdW-DF2": -0.65, "RPBE": -1.02, "ωB97M-V on a cluster": -0.64}, "agreement": "The slab's 3 methods with dispersion agree on the sign, and span 0.13 eV, or 19% of r²SCAN+rVV10's value. RPBE, without dispersion, has the same sign as r²SCAN+rVV10.", "zero_point_term_to_add_eV": {"r²SCAN+rVV10": 0.05}}, {"quantity": "reaction energy to the lowest product found", "definition": "The same equation's energy, to the lowest product of a separate search over sites and conformers, which a learned potential proposed and DFT relaxed. No path to that product was calculated. This case's series take this value. Its route or site: directly. In it C111 is bonded to H119, H122, H120 and Si81; H122 is bonded to C111.", "eV": {"r²SCAN+rVV10": -0.77, "HSE06-D3(BJ)": -0.63, "rev-vdW-DF2": -0.71, "RPBE": -1.06}, "agreement": "The slab's 3 methods with dispersion agree on the sign, and span 0.14 eV, or 18% of r²SCAN+rVV10's value. RPBE, without dispersion, has the same sign as r²SCAN+rVV10."}, {"quantity": "reaction energy before anything leaves", "definition": "The energy of the path's end less that of the reactants apart.", "eV": {"r²SCAN+rVV10": -1.17, "CCSD(T) on a cluster": -1.1, "HSE06-D3(BJ)": -1.03, "rev-vdW-DF2": -1.05, "RPBE": -0.8, "ωB97M-V on a cluster": -1.08}, "agreement": "The slab's 3 methods with dispersion agree on the sign, and span 0.14 eV, or 12% of r²SCAN+rVV10's value. RPBE, without dispersion, has the same sign as r²SCAN+rVV10.", "zero_point_term_to_add_eV": {"r²SCAN+rVV10": 0.09}}, {"quantity": "desorption energy of what leaves", "definition": "The energy of the products apart less that of the path's end. It includes the surface's relaxation afterwards, and no barrier to it was searched for.", "eV": {"r²SCAN+rVV10": 0.47, "CCSD(T) on a cluster": 0.44, "HSE06-D3(BJ)": 0.46, "rev-vdW-DF2": 0.39, "RPBE": -0.21, "ωB97M-V on a cluster": 0.44}, "agreement": "The slab's 3 methods with dispersion agree on the sign, and span 0.08 eV, or 17% of r²SCAN+rVV10's value. RPBE, without dispersion, has the opposite sign to r²SCAN+rVV10.", "zero_point_term_to_add_eV": {"r²SCAN+rVV10": -0.04}}], "rate_constants": {"about": "log₁₀ of rates in s⁻¹ over one saddle at one site, by harmonic transition-state theory. Each takes its method's energies, and r²SCAN+rVV10's quantum vibrations of the atoms that the zero-point terms cover, with those under 50 cm⁻¹ raised to that. The spread is that of the methods with dispersion. It isn't the whole error, since tunnelling, other paths, anharmonic motion and the other atoms' entropy are left out. None is given where a barrier is too low for the theory, or from a molecule that the method binds by under 3kT. They haven't been checked against measurements, and aren't rates of growth or etching.", "tables": [{"of": "From the gas over the saddle. It's for a free site and an ideal gas at 1 Torr, and holds while adsorbed molecules mostly desorb again. None is given where they would mostly fill the site.", "rates": [{"celsius": 25, "log10_per_second": {"r²SCAN+rVV10": -23.6, "CCSD(T) on a cluster": -29.0, "HSE06-D3(BJ)": -26.2, "rev-vdW-DF2": -23.8, "RPBE": -33.2, "ωB97M-V on a cluster": -27.3}, "spread_in_decades": 5.4}, {"celsius": 250, "log10_per_second": {"r²SCAN+rVV10": -12.9, "CCSD(T) on a cluster": -16.0, "HSE06-D3(BJ)": -14.4, "rev-vdW-DF2": -13.0, "RPBE": -18.4, "ωB97M-V on a cluster": -15.0}, "spread_in_decades": 3.1}, {"celsius": 600, "log10_per_second": {"r²SCAN+rVV10": -7.1, "CCSD(T) on a cluster": -8.9, "HSE06-D3(BJ)": -8.0, "rev-vdW-DF2": -7.2, "RPBE": -10.4, "ωB97M-V on a cluster": -8.3}, "spread_in_decades": 1.8}]}, {"of": "From the adsorbed complex over the saddle. The molecule can desorb instead, so this doesn't rank gases by how readily they react.", "rates": [{"celsius": 25, "log10_per_second": {"r²SCAN+rVV10": -23.3, "CCSD(T) on a cluster": -28.7, "HSE06-D3(BJ)": -26.0, "rev-vdW-DF2": -22.4, "RPBE": -26.4, "ωB97M-V on a cluster": -27.0}, "spread_in_decades": 6.3}, {"celsius": 250, "log10_per_second": {"r²SCAN+rVV10": -8.1, "CCSD(T) on a cluster": -11.2, "HSE06-D3(BJ)": -9.7, "rev-vdW-DF2": -7.6, "RPBE": -9.9, "ωB97M-V on a cluster": -10.2}, "spread_in_decades": 3.6}, {"celsius": 600, "log10_per_second": {"r²SCAN+rVV10": -0.1, "CCSD(T) on a cluster": -1.9, "HSE06-D3(BJ)": -1.0, "rev-vdW-DF2": 0.3, "RPBE": null, "ωB97M-V on a cluster": -1.3}, "spread_in_decades": 2.2}]}, {"of": "Backwards from the path's end over the saddle. The molecule can desorb instead, so this doesn't rank gases by how readily they react.", "rates": [{"celsius": 25, "log10_per_second": {"r²SCAN+rVV10": -32.5, "CCSD(T) on a cluster": -36.7, "HSE06-D3(BJ)": -32.7, "rev-vdW-DF2": -30.6, "RPBE": null, "ωB97M-V on a cluster": -34.6}, "spread_in_decades": 6.1}, {"celsius": 250, "log10_per_second": {"r²SCAN+rVV10": -13.8, "CCSD(T) on a cluster": -16.2, "HSE06-D3(BJ)": -13.9, "rev-vdW-DF2": -12.7, "RPBE": null, "ωB97M-V on a cluster": -15.0}, "spread_in_decades": 3.5}, {"celsius": 600, "log10_per_second": {"r²SCAN+rVV10": -3.8, "CCSD(T) on a cluster": -5.3, "HSE06-D3(BJ)": -3.9, "rev-vdW-DF2": -3.2, "RPBE": null, "ωB97M-V on a cluster": -4.6}, "spread_in_decades": 2.1}]}]}, "states": {"about": "All of these are r²SCAN+rVV10's, unless a key names another method. An atom's number is its place in the cell, and a bonded neighbour is any atom within about 1.3 times the sum of the covalent radii, which at a saddle can be a mere contact. Energies count from the surface before the step, with any arriving gas far away. An imaginary wavenumber is from DFT's curvature along a direction that the optimiser's model gave, so its size is roughly a lower limit. Stiff vibrations are the harmonic ones above 1300 cm⁻¹, of the atoms around the reacting bonds alone. A slab's gap and edges are those of the whole thin slab at its k-points, surface states and underside included, so they aren't the material's own. Where a molecule has no bound empty level, its LUMO is a state of its box. The dipole is the whole cell's, and is positive where its positive end is on top. Bader's charges are from VASP's smooth valence density, in basins that critic2 found, and in tests lay up to 0.23 e from those of our DFT code (about 6% of Si's, and 10% of H's). ", "in_order": [{"state": "the surface before the step", "is": "a minimum", "lengths_Å": {"Si112–C111": 1.84}, "stiff_vibrations_per_cm": [1367, 1435, 1436, 3025, 3026, 3082, 3107, 3118], "bonded_neighbours_Å": {"C111": "H119 1.10, H120 1.10, Si81 1.84, Si112 1.84", "Si112": "F118 1.59, F117 1.61, C113 1.84, C111 1.84"}, "bader_charges_e": {"C111": -1.43, "Si112": 3.03}, "gap_eV": {"r²SCAN+rVV10": 6.54, "HSE06-D3(BJ)": 7.41}, "band_edges_from_the_vacuum_eV": {"r²SCAN+rVV10": {"highest_filled": -8.06, "lowest_empty": -1.51}, "HSE06-D3(BJ)": {"highest_filled": -8.8, "lowest_empty": -1.39}}, "dipole_e_Å": -0.04, "angles_deg": {"Si112–C111–Si81": 113}}, {"state": "the arriving gas", "is": "a molecule of H₂O", "lengths_Å": {"O121–H122": 0.96}, "stiff_vibrations_per_cm": [1629, 3778, 3882], "bonded_neighbours_Å": {"O121": "H122 0.96, H123 0.96", "H122": "O121 0.96"}, "bader_charges_e": {"O121": -1.25, "H122": 0.62}, "homo_lumo_gap_eV": {"r²SCAN+rVV10": 7.19, "HSE06-D3(BJ)": 7.95}}, {"state": "the adsorbed complex", "is": "a minimum off the path, the lowest that was found with the gas whole, which may lie at another site", "energy_eV": -0.7, "lengths_Å": {"O121–H122": 0.97, "O121–H103": 1.67, "H123–O107": 1.82}, "bonded_neighbours_Å": {"H103": "O99 1.00", "O107": "H110 0.96, Si84 1.64", "O121": "H122 0.97, H123 0.98", "H122": "O121 0.97", "H123": "O121 0.98"}, "bader_charges_e": {"H103": 0.67, "O107": -1.48, "O121": -1.33, "H122": 0.67, "H123": 0.68, "sum over the atoms from the gas": 0.01}, "gap_eV": {"r²SCAN+rVV10": 6.44, "HSE06-D3(BJ)": 7.55}, "dipole_e_Å": -0.04}, {"state": "the path's start", "is": "a minimum", "energy_eV": -0.62, "lengths_Å": {"Si112–O121": 4.26, "C111–H122": 3.34, "O121–H122": 0.97, "Si112–C111": 1.84}}, {"state": "the saddle", "is": "a saddle", "energy_eV": 1.51, "lengths_Å": {"Si112–O121": 1.76, "C111–H122": 1.47, "O121–H122": 1.14, "Si112–C111": 2.32}, "angles_deg": {"H122–O121–Si112": 79, "C111–Si112–O121": 75, "O121–H122–C111": 151, "Si112–C111–H122": 55}, "imaginary_wavenumber_per_cm": 1064, "bonded_neighbours_Å": {"C111": "H120 1.09, H119 1.11, Si81 1.82, Si112 2.32", "Si112": "F118 1.58, F117 1.66, O121 1.76, C113 1.86, C111 2.32", "O121": "H123 0.99, H122 1.14, Si112 1.76", "H122": "O121 1.14"}, "bader_charges_e": {"C111": -1.28, "Si112": 3.04, "O121": -1.41, "H122": 0.54}, "gap_eV": {"r²SCAN+rVV10": 4.86, "HSE06-D3(BJ)": 5.68}, "dipole_e_Å": -0.39}, {"state": "the path's end", "is": "a minimum", "energy_eV": -1.17, "lengths_Å": {"Si112–O121": 1.61, "C111–H122": 1.09, "O121–H122": 2.56, "Si112–C111": 4.09}, "bonded_neighbours_Å": {"C111": "H122 1.09, H119 1.09, H120 1.09, Si81 1.83", "Si112": "F118 1.58, F117 1.61, O121 1.61, C113 1.83", "O121": "H123 0.96, Si112 1.61", "H122": "C111 1.09"}, "bader_charges_e": {"C111": -0.76, "Si112": 3.13, "O121": -1.5, "H122": 0.02}, "gap_eV": {"r²SCAN+rVV10": 6.61, "HSE06-D3(BJ)": 7.62}, "dipole_e_Å": -0.32}, {"state": "the surface after the step", "is": "a minimum", "lengths_Å": {"C111–H122": 1.09}, "stiff_vibrations_per_cm": [1432, 1440, 3027, 3109, 3119], "bonded_neighbours_Å": {"C111": "H119 1.09, H120 1.09, H122 1.09, Si81 1.83", "H122": "C111 1.09"}, "bader_charges_e": {"C111": -0.74, "H122": 0.0}, "gap_eV": {"r²SCAN+rVV10": 6.58, "HSE06-D3(BJ)": 7.48}, "band_edges_from_the_vacuum_eV": {"r²SCAN+rVV10": {"highest_filled": -7.96, "lowest_empty": -1.38}, "HSE06-D3(BJ)": {"highest_filled": -8.8, "lowest_empty": -1.32}}, "dipole_e_Å": 0.16}, {"state": "the leaving gas", "is": "a molecule of SiCH₄OF₂", "lengths_Å": {"Si112–O121": 1.62}, "stiff_vibrations_per_cm": [1442, 1445, 3040, 3125, 3128, 3860], "bonded_neighbours_Å": {"Si112": "F117 1.59, F118 1.59, O121 1.62, C113 1.83", "O121": "H123 0.96, Si112 1.62"}, "bader_charges_e": {"Si112": 3.16, "O121": -1.45}, "homo_lumo_gap_eV": {"r²SCAN+rVV10": 8.23, "HSE06-D3(BJ)": 8.96}}]}, "structures": {"about": "Positions in Å of the reacting groups and the atoms that hold them, with the vacuum along +z. The minima and saddles are r²SCAN+rVV10's. The slab is periodic in its plane, so two bonded atoms may be printed a cell apart.", "the path's start": "Si81 5.09 12.35 12.82; C111 4.91 11.74 14.54; Si112 4.46 13.04 15.77; C113 5.41 14.61 15.70; H114 5.16 15.25 16.55; H115 6.48 14.42 15.70; H116 5.17 15.16 14.78; F117 2.90 13.39 15.58; F118 4.55 12.42 17.23; H119 4.13 10.97 14.60; H120 5.85 11.28 14.85; O121 2.79 9.15 15.30; H122 3.53 8.70 14.85; H123 2.39 8.48 15.87", "the saddle": "Si81 5.15 12.21 12.88; C111 5.10 11.55 14.58; Si112 3.73 12.87 15.92; C113 4.58 14.38 15.26; H114 4.38 15.18 15.98; H115 5.66 14.25 15.17; H116 4.20 14.72 14.29; F117 2.31 13.66 16.25; F118 4.37 12.51 17.33; H119 5.13 10.44 14.51; H120 6.00 11.82 15.13; O121 2.82 11.38 15.64; H122 3.79 11.14 15.10; H123 2.05 11.38 15.01", "the path's end": "Si81 5.08 12.25 12.81; C111 4.98 11.41 14.43; Si112 3.33 14.48 16.57; C113 4.68 15.04 15.48; H114 4.93 16.08 15.68; H115 5.59 14.44 15.62; H116 4.39 14.97 14.42; F117 2.11 15.53 16.44; F118 3.74 14.54 18.10; H119 4.15 10.70 14.47; H120 5.90 10.84 14.58; O121 2.74 12.99 16.34; H122 4.89 12.10 15.27; H123 2.62 12.61 15.47"}, "run_times": ["relaxations with the learned potential PET-MAD and D3(BJ) (120 atoms): 167 s on 8 vCPUs (Intel Xeon).", "search for the step's paths with the learned potential PET-MAD and D3(BJ) (123 atoms): 1,918 s on 16 vCPUs (Intel Xeon).", "starts for a second search with the learned potential PET-MAD and D3(BJ) (123 atoms): 226 s on 8 vCPUs (Intel Xeon).", "searches for saddles and their ends with a learned potential, and not DFT (123 atoms): 37 s on one shared H100.", "single points on a second search's paths with the learned potential PET-MAD and D3(BJ) (123 atoms): 381 s on 4 vCPUs (AMD EPYC).", "search for the lowest product with the learned potential PET-MAD and D3(BJ) (123 atoms): 522 s on 16 vCPUs (AMD EPYC).", "first guesses at the step's saddles with the learned potential PET-MAD and D3(BJ) (123 atoms): 382 s on 16 vCPUs (Intel Xeon).", "relaxations with a learned potential, and not DFT (114 atoms): 15 s on one shared H100.", "checks of the proposed structures with the learned potential PET-MAD and D3(BJ) (123 atoms): 74 s on 8 vCPUs (AMD EPYC).", "single points of a molecule or a capped cluster in HSE06-D3(BJ), ωB97M-V, r²SCAN+rVV10, in a triple-zeta basis, in PySCF, 7 runs (3 to 17 atoms): 12 to 91 s each on 8 vCPUs (AMD EPYC, Intel Xeon).", "CCSD(T) of a molecule or a capped cluster in a triple-zeta basis, with MP2 in a quadruple-zeta one, in PySCF, 4 runs (3 to 14 atoms): 6 to 174 s each on 8 vCPUs (AMD EPYC, Intel Xeon).", "CCSD(T) of a molecule or a capped cluster in a triple-zeta basis, with MP2 in a quadruple-zeta one, in PySCF, 3 runs (17 atoms): 223 to 236 s each on 16 vCPUs (AMD EPYC)."]}